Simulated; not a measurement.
{"formula": "Ca2Fe9O13", "space_group": "C2/m", "property": "relaxed structure and formation energy", "method": {"name": "r²SCAN", "program": "dft", "known_error": "On oxides and halides in our tests, it missed measured formation enthalpies by 0.07 eV per atom and volumes by 1% on average. Its competing phases and elements may have used any of our builds. Put on one zero, their energies agreed within 0.13 meV per atom in nine of ten, but about one magnetic run in fifty ended in another state."}, "notes": ["The hull is built from a list of measured and predicted phases of these elements, in the same method. Most of those were relaxed by a learned potential and then loosely by DFT, which in a few left the potential's cell as it was.", "In our tests the cohesive energies of 22 transition metals missed by 0.4 eV per atom on average, and a compound carries its elements' errors in proportion.", "The states at the Fermi level are averaged over about 0.1 eV.", "A label such as Fe1 counts that element's sites, in the structure's order.", "The formation energy is relative to fcc Ca, ferromagnetic bcc Fe and O₂ molecules.", "Our list of phases has no other structure of this formula, so none was compared.", "Without a U, r²SCAN can turn an insulating oxide or halide with moments into a metal.", "r²SCAN can give a metal moments that are too large, or that the real one lacks, and can choose the wrong order.", "r²SCAN puts the magnetic metals Cr, Fe and Co too low in energy beside many of their compounds, so this crystal's energy above the hull may be too high."], "structure": {"cell": {"a": 10.167, "b": 2.963, "c": 16.841, "beta": 99.21}, "sites": [["Ca", "4i", 0.2819, 0, 0.2708], ["Fe", "2a", 0, 0, 0], ["Fe", "4i", 0.1476, 0, 0.5407], ["Fe", "4i", 0.2536, 0, 0.919], ["Fe", "4i", 0.4403, 0, 0.625], ["Fe", "4i", 0.4955, 0, 0.831], ["O", "2d", 0, 0.5, 0.5], ["O", "4i", 0.0849, 0, 0.6424], ["O", "4i", 0.1086, 0, 0.1127], ["O", "4i", 0.1333, 0, 0.8195], ["O", "4i", 0.1988, 0, 0.4278], ["O", "4i", 0.3681, 0, 0.0313], ["O", "4i", 0.39, 0, 0.7286]], "relaxed_in": "r²SCAN", "before_relaxation": {"source": "a calculated one from the Materials Project", "space_group": "C2/m", "cell": {"a": 10.327, "b": 3.061, "c": 17.034, "beta": 98.79}, "sites": [["Ca", "4i", 0.2865, 0, 0.2718], ["Fe", "2a", 0, 0, 0], ["Fe", "4i", 0.1453, 0, 0.5404], ["Fe", "4i", 0.2518, 0, 0.918], ["Fe", "4i", 0.4347, 0, 0.6221], ["Fe", "4i", 0.4927, 0, 0.832], ["O", "2d", 0, 0.5, 0.5], ["O", "4i", 0.0703, 0, 0.6449], ["O", "4i", 0.1073, 0, 0.1105], ["O", "4i", 0.1252, 0, 0.817], ["O", "4i", 0.1947, 0, 0.4232], ["O", "4i", 0.3802, 0, 0.0314], ["O", "4i", 0.3804, 0, 0.7278]]}}, "values": {"formation_energy_eV_per_atom": -1.812, "energy_above_hull_meV_per_atom": 52, "cohesive_energy_eV_per_atom": 5.27, "band_gap_eV": 0.0, "states_at_fermi_level_per_eV_per_atom": 0.26, "unenhanced_sommerfeld_coefficient_mJ_per_K2_per_mol_of_atoms": 0.6, "density_g_per_cm3": 5.24, "volume_Å3_per_atom": 10.43, "magnetic_order": "antiferromagnetic", "kind_of_order_is_decided_in_this_method": true, "net_moment_μB_per_formula_unit": 0.0, "dimensions_of_bonding": 3, "is_polar": false, "nearest_neighbours_Å": {"Fe–O": 1.88, "Ca–O": 2.29}, "neighbours": {"Ca": "8 O (6 at 2.29 to 2.38 and 2 at 2.90 to 2.95 Å) and 2 Ca at 2.96 Å [1 more O at 3.33 Å]", "Fe1, Fe2, Fe3 and Fe4": "6 O at 1.90 to 2.28 Å [FeO₆ octahedron, uneven bonds, angles 81 to 99°]", "Fe5": "6 O (5 at 1.88 to 2.13 and 1 at 2.51 Å) [FeO₆ octahedron, uneven bonds, angles 79 to 102°]", "O1": "6 Fe (4 at 2.14 and 2 at 2.28 Å)", "O2 and O4": "3 Fe at 1.91 to 2.07 Å and 2 Ca at 2.35 to 2.38 Å", "O3 and O5": "5 Fe at 2.04 to 2.16 Å and 1 Ca at 2.90 to 2.95 Å", "O6": "6 Fe (5 at 2.06 to 2.18 and 1 at 2.51 Å)", "O7": "2 Fe at 1.88 and 1.90 Å (130° apart) and 2 Ca at 2.29 Å"}, "shortest_distances_of_other_pairs_Å": {"Fe–Fe": 2.96, "Ca–Fe": 3.05}, "lowest_mixture_of_other_formulas": [{"formula": "Fe3O4", "space_group": "Fd-3m", "share_of_atoms": 0.583, "formation_energy_eV_per_atom": -1.639, "structure_is_from": "the Materials Project"}, {"formula": "Ca2Fe2O5", "space_group": "Pnma", "share_of_atoms": 0.375, "formation_energy_eV_per_atom": -2.422, "structure_is_from": "the Materials Project"}, {"formula": "Fe", "share_of_atoms": 0.042}], "energy_above_that_mixture_meV_per_atom": 52}, "notes_on_the_results": {"notes": ["DFT reaches this structure both by itself and after a learned potential has taken the relaxation's first steps. No distortion of lower symmetry was looked for, except any that an order of spins or orbitals brings, so the crystal may be unstable against one.", "Through its 8 O, Ca shares faces with 2 Ca, edges with 10 Fe, and corners with 6 Fe. Through its 6 O, each Fe shares edges with 0 to 3 Ca and 7 to 12 Fe, and corners with 0 to 2 Ca and 4 to 5 Fe (Fe–O–Fe 130 to 180°).", "The relaxed crystal is itself among the listed phases, one from the Materials Project, and the Materials Project or the COD lists a sample in its space group."]}, "run_times": {"relaxation_and_ground_state": ["The learned potential PET-OMat, first guess at the structure, which DFT may not use (24 atoms): 9 s on 4 vCPUs (Intel Xeon).", "r²SCAN single point, 2 runs (24 atoms, 40 k-points, spin-polarised): 28 to 33 s each on 4 vCPUs (AMD EPYC).", "r²SCAN single point, 89 runs: from 9 s (24 atoms, 144 k-points, light settings) to 2.0 min (24 atoms, 384 k-points, spin-polarised) on 16 vCPUs (AMD EPYC), summing to 53 min.", "r²SCAN relaxation, 8 runs (spin-polarised): from 28 s (24 atoms, 60 k-points, 5 steps) to 2.1 min (48 atoms, 80 k-points, 6 steps) on 16 vCPUs (AMD EPYC), summing to 9.8 min.", "r²SCAN single point with band energies (48 atoms, 192 k-points, bands at 162 k-points, spin-polarised): 3.0 min on 16 vCPUs (AMD EPYC).", "Together these used 18 vCPU-hours."]}}